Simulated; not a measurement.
{"formula": "Ba3HfZr2O9", "space_group": "P-3m1", "property": "band gap", "method": {"name": "HSE06, without phonons or spin–orbit coupling, but for the values that name the coupling", "program": "dft"}, "notes": ["The change that spin–orbit coupling makes to the gap is from HSE06 made self-consistent with it."], "structure": {"cell": {"a": 5.934, "c": 7.267}, "sites": [["Ba", "1a", 0, 0, 0], ["Ba", "2d", "1/3", "2/3", 0.3331], ["Hf", "1b", 0, 0, 0.5], ["Zr", "2d", "1/3", "2/3", 0.8323], ["O", "3e", 0.5, 0, 0], ["O", "6i", 0.166, 0.834, 0.6657]], "relaxed_in": "r²SCAN", "starting_structure": "a calculated one from the Alexandria database"}, "values": {"band_gap_eV": 4.83, "gap_type": "indirect", "valence_top_at": "A", "conduction_bottom_at": "Γ", "least_direct_gap_eV": 5.07, "least_direct_gap_at": "Γ", "band_gap_with_spin_orbit_eV": 4.79, "least_direct_gap_with_spin_orbit_eV": 4.97}, "ground_state": {"method": "r²SCAN", "program": "dft", "energy_above_hull_meV_per_atom": 0, "band_gap_eV": 3.86, "band_gap_with_spin_orbit_eV": 3.81, "magnetic_order": "none"}, "notes_on_the_results": {"on_the_method": {"known_error": "In our tests on crystals other than halides to which it gave 4 to 6 eV, HSE06 missed 14 measured band gaps by 0.4 eV on average, nearly always too narrow, and 28 edges of absorption by as much, either way."}}, "run_times": {"this_property": ["HSE06 single point with band energies (15 atoms, 36 k-points, bands at 2 k-points): 20 s on 16 vCPUs (AMD EPYC).", "HSE06 single point (15 atoms, 18 k-points): 10 s on 16 vCPUs (AMD EPYC).", "HSE06+SOC single point (15 atoms, 18 k-points): 46 s on 16 vCPUs (AMD EPYC).", "Together these used 20 vCPU-minutes."]}}